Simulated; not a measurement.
{"formula": "VF4", "space_group": "Cmmm", "property": "effective masses", "method": {"name": "r²SCAN+U+rVV10 without spin–orbit coupling or phonons, as the bare bands' conductivity masses, averaged over each edge's carriers at 300 K", "program": "The DFT code and BoltzTraP2 26.3.1"}, "notes": ["A carrier's mass is the harmonic mean over directions.", "The distance to the next band is the least at one k-point, among the states within 0.1 eV of the edge.", "A density-of-states mass is that of one band with both spins which would hold as many carriers.", "The moments are held in their order, which a real crystal may have lost at 300 K. Another order, even of nearly the same energy, can halve or double a heavy mass.", "Values are capped at 50 mₑ. A heavier mass is only rough, and the interpolation's noise can make it far too light.", "These masses can depend strongly on the U, and with the same U two codes differed by a quarter in one of our tests. Real carriers in such a crystal may hop as small polarons, which are left out.", "Coordinates of k are in the reciprocal axes of the conventional cell.", "The remaining notes are on the crystal's structure and ground state.", "In our tests on five chlorides and bromides, the gap in r²SCAN with a U was up to 1.5 eV too narrow. We have tested no fluoride, whose gap may be several eV too narrow.", "r²SCAN+U+rVV10 can choose the wrong magnetic order, or give one to a crystal that really has none.", "A U can give moments to a compound with one d electron that really has none, as it does the metal SrVO₃, and VO₂, whose ions really pair."], "caution": "Some of these results are doubtful; see the notes after them.", "values": {"electron_mass_mₑ": 20, "electron_masses_by_direction_mₑ": {"along c": 15, "along b": 17, "along a": 32}, "electron_density_of_states_mass_mₑ": 11, "effective_density_of_conduction_states_at_300_K_per_cm3": 8.7e+20, "conduction_bottom_at": "zone-boundary point k = (0, 1, 0.5)", "distance_to_the_next_conduction_band_of_its_spin_eV": 0.01, "distance_to_the_conduction_bottom_of_the_other_spin_eV": 0.69, "hole_mass_mₑ": 7.5, "hole_masses_by_direction_mₑ": {"along c": 2.7, "along a": 35, "along b": "over 50"}, "hole_density_of_states_mass_mₑ": 18, "effective_density_of_valence_states_at_300_K_per_cm3": 1.9e+21, "valence_top_at": "near k = (0.62, 0.1, 0.19)", "distance_to_the_next_valence_band_of_its_spin_eV": 1.97, "distance_to_the_valence_top_of_the_other_spin_eV": 1.94}, "structure": {"cell": {"a": 5.751, "b": 7.081, "c": 3.019}, "sites": [["V", "2a", 0, 0, 0], ["F", "4h", 0.2111, 0, 0.5], ["F", "4i", 0, 0.2449, 0]], "relaxed_in": "r²SCAN+U+rVV10 (U = 1 eV on V)", "starting_structure": "a calculated one from the Materials Project"}, "ground_state": {"method": "r²SCAN+U+rVV10", "program": "dft", "energy_above_hull_meV_per_atom": 52, "magnetic_order": "ferromagnetic", "kind_of_order_is_decided_in_this_method": false}, "notes_on_the_results": {"notes": ["Holes, whose edge lies at a point near k = (0.62, 0.1, 0.19): 2.71 mₑ along c, 35.4 along a and 170 along b, with a harmonic mean of 7.45. Their density-of-states mass, that of one band with both spins which would hold as many carriers as all their valleys do, is 17.8 mₑ. At the edge's own wavevector, the next band of its spin lies 2.18 eV lower. Among the states within 0.1 eV of the edge, that vertical distance falls to about 1.97 eV. The other spin's edge lies about 1.94 eV lower.", "The gap of these bands, 2.13 eV, is well under HSE06's, 3.95, but HSE06 can overstate the gaps of such compounds, so either may be the nearer.", "The remaining notes are on the crystal's structure and ground state.", "The crystal lies 52 meV per atom above another structure of this formula, a measured one (COD 1539645) in space group P2_1/c.", "The magnetic order is undecided, since the lowest states are too close to rank with confidence."], "on_the_method": {"known_error": "We have no test on magnets or on bands as narrow as its electrons' and holes', whose masses depend strongly on the functional and the U, and whose real carriers often hop as small polarons."}}, "run_times": {"this_property": ["r²SCAN+U+rVV10 single point with band energies, 4 runs (5 atoms, 640 k-points, spin-polarised): from 6 s (bands at 144 k-points) to 9 s (bands at 320 k-points) on 16 vCPUs (AMD EPYC), summing to 30 s.", "r²SCAN+U+rVV10 single point with band energies (5 atoms, 640 k-points, bands at 1 k-point, spin-polarised): 13 s on 4 vCPUs (AMD EPYC).", "BoltzTraP2, band interpolation and Boltzmann transport (5 atoms, 3 bands, 402 irreducible k-points): 7 s on 4 vCPUs (AMD EPYC).", "Together these used 9.3 vCPU-minutes."]}}